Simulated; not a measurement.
{"formula": "Mg3Ni4Sn2", "space_group": "P-3m1", "property": "optical response and colour of a metal", "method": {"name": "r²SCAN", "program": "dft", "known_error": "In our tests on 21 metals, its reflectance near 633 nm missed the measured one by 4 percentage points in the median, but by 19 to 28 in copper, TiN and AuAl₂, and in an earlier test by 38 in VN."}, "notes": ["The spectrum is that of independent particles, without local fields or spin–orbit coupling. The free electrons' damping isn't calculated, but taken as 0.1 eV. The transitions between bands are smeared by 0.1 eV, and their lifetimes, which would smooth peaks and dips, are left out.", "A reflectance is a flat surface's at normal incidence, and the colour is that of its mirror reflection in daylight. They and ε are means over polarisations. The film is free-standing and has that mean ε, and the sunlight is AM1.5G. The sphere is far smaller than the wavelength, and a value for a range is a mean over photon energy. The dip is the lowest clear local minimum from 390 to 750 nm, and its place is only rough.", "The lowest plasmon is taken as the first energy at which ε₁ rises through zero with an ε₂ under 2, or under 5 if that zero is sharp. The strongest peak of energy loss can lie far higher. Over 8 eV ε₁ often grazes zero, so the plasmon can be many eV wide, and another zero could have counted. Its energy hasn't been tested against measurement."], "structure": {"cell": {"a": 4.322, "c": 8.265}, "sites": [["Mg", "1a", 0, 0, 0], ["Mg", "2d", "1/3", "2/3", 0.4247], ["Ni", "2c", 0, 0, 0.3378], ["Ni", "2d", "1/3", "2/3", 0.1108], ["Sn", "2d", "1/3", "2/3", 0.7918]], "relaxed_in": "r²SCAN", "starting_structure": "a calculated one from the Alexandria database"}, "values": {"unscreened_plasma_energy_of_free_electrons_eV": 5.06, "least_unscreened_plasma_energy_over_polarisations_eV": 3.65, "polarisation_of_plasmon_and_onset": "across c", "lowest_plasmon_eV": 14.97, "interband_onset_eV": null, "reflectance_percent": {"450 nm": 45, "550 nm": 49, "633 nm": 44, "650 nm": 43}, "permittivity_at_633_nm": {"ε1": 5.1, "ε2": 14}, "dip_in_reflectance": {"wavelength_nm": 670, "reflectance_percent": 42}, "interband_ε2": {"0.5 eV": 57, "0.75 eV": 20, "1 eV": 11, "1.25 eV": 12, "1.5 eV": 12, "2 eV": 15, "3 eV": 15, "5 eV": 9.4}, "colour_CIELAB": {"L*": 74, "a*": 0, "b*": 2, "C*": 2}, "sunlight_absorbed_by_an_opaque_piece_percent": 43, "daylight_through_a_10_nm_film_percent": 29, "width_of_hyperbolic_range_eV": 0.0, "absorption_of_a_small_sphere_in_water_um2_per_um3": {"400 to 700 nm": 16, "700 to 1350 nm": 9.1}, "mean_interband_ε2_from_800_to_2500_nm": 19}, "ground_state": {"method": "r²SCAN", "program": "dft", "energy_above_hull_meV_per_atom": 65, "magnetic_order": "none"}, "notes_on_the_results": {"notes": ["The free electrons' plasma energy is 5.06 eV (5.6 across c and 3.6 along c). The plasmon is given for light polarised across c, where the crystal conducts best. That polarisation's ε₁ first rises through zero at 1.80 eV, but with an ε₂ of 11 that is too damped to count as a plasmon. The lowest zero that is sharp, or has little loss, is the plasmon at 14.97 eV.", "Up to 8 eV, the mean ε₂ of the transitions between bands has a local peak of 17 at 2.1 eV. For light polarised across c, the ε₂ of the transitions between bands is already over 1 at 0.3 eV, the lowest energy that is looked at, so no onset is given. A clear window, in which it stays under 1 just above the plasmon, is looked for only where the plasmon lies under 5 eV.", "Between 0.5 and 5 eV, a small sphere of it in water absorbs with its most prominent peak at 1.67 eV, where its cross-section for each volume is 14 μm² per μm³ and ε is −2.3 + 12i for the polarisation that absorbs most. By 5 eV that cross-section has risen further, to 54. The sphere's plasmon needs ε₁ near −3.5 and a small ε₂.", "From 3.68 eV to 4.58 eV, ε₁ is negative for one polarisation and positive for another, and that is the widest of several such stretches. But to count as hyperbolic it has to be larger in size than ε₂ in both, and no such range is 0.05 eV wide. Within that stretch it comes nearest at 4.10 eV, where ε is −1.2 + 8.9i across c and 1.4 + 9.9i along c."]}, "run_times": {"this_property": ["r²SCAN single point with independent-particle optics (9 atoms, 576 k-points, 129 bands, k·p interpolation between the k-points): 86 s on 4 vCPUs (AMD EPYC)."]}}